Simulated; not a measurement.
{"formula": "BaReO4", "space_group": "I4_1/a", "property": "a calculation that gave no result", "of": {"calculation": "magnetocrystalline anisotropy", "settings": {"functional": "r2SCAN", "self-consistent": false}}, "method": {"name": "magnetocrystalline anisotropy, for the crystal as relaxed in r²SCAN", "program": "dft"}, "notes": ["The remaining notes are on the crystal's structure and ground state.", "The magnetic orders were compared without spin–orbit coupling, which is strong on Re, and can change which is lowest.", "r²SCAN can choose the wrong magnetic order, or give one to a crystal that really has none."], "caution": "The crystal's structure or ground state is in some doubt; see the notes after the results.", "structure": {"origin_choice": 2, "cell": {"a": 5.698, "c": 12.553}, "sites": [["Ba", "4a", 0, 0.25, 0.125], ["Re", "4b", 0, 0.25, 0.625], ["O", "16f", 0.1198, 0.0031, 0.693]], "relaxed_in": "r²SCAN", "starting_structure": "a calculated one, made by putting other elements into a structure from the Materials Project or the Crystallography Open Database and relaxing it with the learned potential PET-OMat"}, "ground_state": {"method": "r²SCAN", "program": "dft", "energy_above_hull_meV_per_atom": 21, "magnetic_order": "antiferromagnetic"}, "notes_on_the_results": {"notes": ["The anisotropy is not settled, since second variation couldn't be solved, and self-consistent runs alone aren't made for an order of so low a symmetry. The finest k-mesh has 48 points, with a smearing of 0.05 eV.", "The remaining notes are on the crystal's structure and ground state.", "Without a U, the gap in r²SCAN of a compound with moments on an open d shell can be several times too narrow."]}, "run_times": {"this_calculation": ["r²SCAN single point with force-theorem magnetic anisotropy, stopped by an error (24 atoms, 48 k-points, spin-polarised): 1.9 min on 16 vCPUs (Intel Xeon).", "r²SCAN single point (24 atoms, 48 k-points, spin-polarised): 66 s on 16 vCPUs (Intel Xeon).", "pymatgen, Ewald sums of magnetic dipoles: 1 s on 4 vCPUs (AMD EPYC).", "Together these used 48 vCPU-minutes."]}}